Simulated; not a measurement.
{"formula": "Rh13Al2", "space_group": "P-1", "property": "plasma frequency and Fermi velocity", "method": {"name": "r²SCAN", "program": "The DFT code and BoltzTraP2 26.3.1", "known_error": "In our tests on 28 metals, its plasma frequencies missed the measured ones by 13% in the median and were mostly too high, most of all in the magnets Fe and FeSn, at 1.7 and 2.6 times the measured."}, "notes": ["BoltzTraP2 interpolated the bands from 12014 irreducible k-points. The sums over the Fermi surface are at 300 K, without spin–orbit coupling. The plasma frequency is Drude's, unscreened. All electrons are taken to have one mean free path λ, which isn't calculated. Correlations that make electrons heavier are left out."], "caution": "Some of these results are doubtful; see the notes after them.", "values": {"plasma_frequency_eV": 3.26, "rms_fermi_velocity_1e5_m_per_s": 2.36, "resistivity_times_mean_free_path_1e-16_ohm_m2": 12.3, "lowest_plasma_frequency_eV": 2.68, "highest_plasma_frequency_eV": 3.94, "resistivity_times_mean_free_path_along_best_axis_1e-16_ohm_m2": 9.45, "resistivity_times_mean_free_path_along_worst_axis_1e-16_ohm_m2": 15.9}, "structure": {"cell": {"a": 4.646, "b": 5.983, "c": 8.081, "alpha": 72.78, "beta": 73.52, "gamma": 82.9}, "sites": [["Rh", "1a", 0, 0, 0], ["Rh", "2i", 0.0687, 0.4049, 0.7332], ["Rh", "2i", 0.1393, 0.8022, 0.4684], ["Rh", "2i", 0.2018, 0.1987, 0.2008], ["Rh", "2i", 0.2647, 0.5972, 0.9333], ["Rh", "2i", 0.4007, 0.396, 0.4016], ["Rh", "2i", 0.4639, 0.8038, 0.132], ["Al", "2i", 0.3233, 0.0014, 0.6747]], "relaxed_in": "r²SCAN", "starting_structure": "a calculated one from the Alexandria database"}, "ground_state": {"method": "r²SCAN", "program": "dft", "energy_above_hull_meV_per_atom": 53, "magnetic_order": "none"}, "notes_on_the_results": {"notes": ["The plasma frequency is 3.94 eV at 10° from [10−1], 3.04 at 20° from [1−11] and 2.68 at 13° from b, with a root mean square of 3.26. On their own k-mesh, these sums have 1.00 states per eV and atom at the Fermi level.", "The resistivity times λ is 9.45 × 10⁻¹⁶ Ω m² at 13° from [10−1], 13.1 at 19° from [1−11] and 15.9 at 14° from b, with a harmonic mean of 12.3.", "These figures aren't quite converged: between the two densest k-meshes that were used, the lowest, the middle and the highest plasma frequency differ by 0.03, 0.08 and 0.21 eV, and their root mean square by 4%."]}, "run_times": {"this_property": ["r²SCAN single point with band energies, 30 runs (15 atoms, 270 k-points): from 40 s (bands at 701 k-points) to 2.0 min (bands at 735 k-points) on 16 vCPUs (Intel Xeon), summing to 37 min.", "BoltzTraP2, band interpolation and Boltzmann transport, 3 runs (15 atoms): from 4 s (13 bands, 212 irreducible k-points) to 15 s (14 bands, 1,471 irreducible k-points) on 4 vCPUs (Intel Xeon), summing to 24 s.", "BoltzTraP2, band interpolation and Boltzmann transport, 2 runs (15 atoms, 14 bands): 32 s (4,204 irreducible k-points) and 6.5 min (12,014 irreducible k-points) on 32 vCPUs.", "Together these used 14 vCPU-hours."]}}